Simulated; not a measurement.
{"film": "amorphous Ga–Zn oxide (Ga:Zn = 1:2)", "defect": "two H in an oxygen vacancy", "method": "Plane-wave PAW DFT in VASP 6.6.1, with the potentials In_d, Ga_d_GW, Zn, O and H, at 450 eV, in a periodic amorphous cell of about 72 metal atoms, made self-consistent at the one k-point (¼, ¼, ¼). Each run begins with a rough one in PBEsol, which in a charged cell gives a BRMIX warning, as it starts from neutral atoms. Every run is a single point at a structure that r²SCAN relaxed in our DFT code, in a cell that a learned potential had quenched. A defect's structure is a minimum from a search about one site. It needn't be the lowest there, nor its charge the stable one. The cell has one defect for about 100 O, and a uniform background cancels any charge. Its O are matched to the perfect film's by the least movement, which also names any vacant site, and a distance from the defect is from the nearest of that site and its H. r²SCAN and LAK are meta-GGAs, and HSE06 is a screened hybrid. A shift is a core electron's binding energy, as XPS sees it, less its element's mean in the perfect cell. An initial-state shift has no hole, and is that of the depth of r²SCAN's 1s level, for the metals too. A shift with the hole comes from the cost in total energy of taking an electron from one atom's O 1s, In 3d, Ga 2p or Zn 2p shell and out of the cell, while the valence electrons relax, without spin, and the atoms and the other core electrons are held. That cost less the 1s level's depth is set against its mean over eight O, or two atoms of that metal, drawn at random from the perfect cell, and the difference is added to the initial-state shift. A defect's cell is aligned with the perfect one on the levels of the half of the atoms that lie furthest from the defect. The atoms described are any hydroxyl's O, the nearest metal to any H on metal and, where electrons are trapped, the nearby metal or pair of metals whose spheres gain most s electrons in r²SCAN. Beside an H, those must also match the metals that hold the electrons in our DFT code. If that leaves no O or no metal, the most changed one is added, which is that within 4 Å whose 1s level the defect moves most, up or down. In, Ga and Zn count as bonded to O within 2.65, 2.35 and 2.5 Å, and to H within 2.45, 2.2 and 2.25, and H to O within 1.3.", "film's_making": "The film is modelled by 7 cubic, periodic and stoichiometric cells of 156 atoms, with no surface and no hydrogen of their own. A learned potential cooled each from a melt, at 30 K/ps from 1,900 to 700 K, at no pressure. Most compositions were cooled more slowly, but those like this one then tend to crystallise. 1 more of this film's cells was dropped for beginning to crystallise. r²SCAN relaxed the cells to zero pressure, though a cube keeps a shear stress of about 1 GPa, and aged them: it put a vacancy (neutral, and +2) or a proton at each O, or a hydride beside each metal atom, relaxed, undid that and relaxed again, and kept any form that was over 0.04 eV lower with no O–O or metal–metal bond. A wider search can still find lower ones. A sputtered or ALD film isn't made so, and its structure may differ.", "known_errors": "An initial-state shift can have the wrong sign beside a defect: in our first 450 or so defects, r²SCAN's hole added 0.4 to 1.0 eV at a hydroxyl, and took 0.3 to 1.0 eV from a metal with trapped electrons, 0.2 ± 0.1 from a hydride's metal and 0.1 ± 0.2 from an O beside a vacancy. Beside a charged defect that was alone, with no free carriers, the shifts would be roughly 0.2 eV higher for each positive charge and lower for each negative one, which can be 100% of them, and that isn't added. The few drawn atoms leave the zero of the shifts with a hole unsure by about 0.04 eV, or 8% of a shift of 0.5 eV. In five defects' cells, a cutoff of 600 eV or four k-points moved r²SCAN's shifts by at most 0.01 eV, or 2% of their mean size. Between gases, such shifts were within about 5% of those of PySCF with all electrons, though each metal had only two or three gases. No larger cell was tried, and no second code has repeated a film.", "lab_check": "Against hydroxyls' measured O 1s shifts in eight crystalline hydroxides and oxyhydroxides, r²SCAN's were 14% (0.16 eV) off on average, mostly too small, which passes our bar of 25%. LAK's and HSE06's were 12% off. In amorphous InGaZnO₄, ZnGa₂O₄ and ZnAl₂O₄, seven separations of O 1s from a metal's line, less the same in that metal's own oxide, were 92% (0.23 eV) off in r²SCAN, which misses that bar, though the sources themselves scatter by 0.1 to 0.3 eV. The shifts of metal–metal bonds in GaSe and InSe had the right sign and were 33% too small, but are too few for a test. No shift at a vacancy or a hydride was checked.", "series": "XPS shifts: pairs of H in oxygen vacancies in amorphous Ga–Zn oxide (Ga:Zn = 1:2)", "cell": {"name": "cell 7, site 107", "atoms_with_no_defect": "Ga24 Zn48 O84", "side_Å": 12.62, "film's_density_g/cm³": 5.14}, "charge": "+2", "hydrogen_is": "one H on metal and a hydroxyl", "metals_about_the_vacant_site_in_the_perfect_film": "GaZn3", "atoms_within_4_Å_of_the_defect_or_described_below,_by_their_numbers_in_this_cell,_xyz_in_Å": "the vacant site: 0.00 0.14 -0.30; H 155: 0.00 0.00 0.00; H 156: 0.78 1.34 -3.27; O 132: 0.01 1.88 -3.07; Ga 7: -1.49 0.39 0.58; Zn 55: 1.01 -1.66 0.23; Zn 57: 1.97 1.15 0.37; O 81: -0.47 -0.73 -3.37; O 134: 2.20 -0.03 -4.69; Zn 58: 0.53 3.31 -1.87; Zn 48: -0.99 2.26 -4.80; Zn 36: -1.64 0.60 -2.61; Ga 23: 0.46 -0.64 -4.98; O 149: -2.58 0.70 -0.92; O 120: 2.54 2.85 -4.77; O 124: 1.42 1.07 2.19; O 129: 2.73 -0.70 0.33; O 90: -2.27 -1.11 1.34; O 126: -1.47 2.07 1.39; O 102: 0.41 -2.67 -1.18; O 75: -0.56 0.67 -5.81; O 117: 0.64 -2.33 1.98; O 137: 1.77 2.79 -0.54; Ga 12: 2.66 1.39 -5.85; Zn 41: 1.32 -0.76 3.01; Zn 53: 1.24 4.24 -4.99; Ga 6: -0.72 -2.35 -2.57; Zn 42: 0.13 2.55 2.43; O 113: -2.72 1.72 -3.92; O 144: 0.80 4.96 -3.05; Zn 35: 3.81 -0.74 -3.64; Zn 32: -3.24 -1.84 -0.33; O 85: -0.47 3.89 -5.69; O 92: -1.31 4.06 -1.68; O 135: -2.43 -2.38 -1.98; Zn 60: -1.37 -2.87 2.38", "atoms": [{"line": "O 1s of atom 132", "is": "a hydroxyl's O", "neighbours_(and_how_many_O_each_metal_has)": "Zn at 1.94 Å (4 O), Zn at 2.04 Å (4 O), Zn at 2.14 Å (4 O); H at 0.971 Å", "from_the_defect_Å": 0.97, "in_the_perfect_film": "Zn at 1.85 Å (4 O), Zn at 1.88 Å (4 O), Zn at 1.89 Å (4 O)", "moved_from_there_Å": 0.05, "initial-state_shift_in_r²SCAN_eV": 1.29, "of_which_the_change_from_the_perfect_film_eV": 2.17, "shift_with_the_hole_eV": {"r²SCAN": 2.1, "LAK": 2.24, "HSE06": 2.15}}, {"line": "Ga 2p of atom 7", "is": "the nearest metal to an H on metal", "neighbours": "O at 1.85, 1.87 and 1.88 Å; H at 1.65 Å; nearest metal Zn at 2.97 Å", "from_the_defect_Å": 1.65, "in_the_perfect_film": "O at 1.85, 1.86, 1.86 and 1.89 Å; nearest metal Zn at 2.82 Å", "moved_from_there_Å": 0.11, "initial-state_shift_in_r²SCAN_eV": 0.87, "of_which_the_change_from_the_perfect_film_eV": 0.53, "shift_with_the_hole_eV": {"r²SCAN": 0.63, "LAK": 0.64, "HSE06": 0.67}}], "other_atoms_within_4_Å": {"columns": "the atom (and its neighbours), its distance from the defect in Å, its initial-state shift in r²SCAN, and the change in that from the perfect film, in eV", "rows": ["Zn 55 (3 O and 1 H, was 4 O) 1.95 0.80 0.89", "Zn 57 (3 O, was 4 O) 2.31 1.30 1.01", "O 81 (Ga2Zn) 2.42 0.41 0.43", "O 134 (Ga2Zn) 2.43 0.24 0.21", "Zn 58 (4 O) 2.44 0.56 0.66", "Zn 48 (4 O) 2.52 0.74 0.96", "Zn 36 (4 O) 2.62 0.96 0.91", "Ga 23 (4 O) 2.63 0.26 0.27", "O 149 (Ga2Zn) 2.71 0.74 0.48", "O 120 (GaZn2) 2.76 -0.34 0.10", "O 124 (Zn4) 2.82 0.08 0.23", "O 129 (GaZn3) 2.83 1.05 0.47", "O 90 (GaZn3) 2.86 0.46 0.03", "O 126 (GaZn3) 2.89 0.85 0.10", "O 102 (GaZn2) 2.95 -0.03 0.30", "O 75 (Ga2Zn) 2.95 0.35 0.30", "O 117 (GaZn3) 3.13 0.51 0.11", "O 137 (GaZn2) 3.19 0.71 0.45", "Ga 12 (4 O) 3.19 -0.27 0.09", "Zn 41 (4 O) 3.38 0.19 0.10", "Zn 53 (4 O) 3.41 0.44 0.09", "Ga 6 (4 O) 3.45 -0.03 0.16", "Zn 42 (4 O) 3.52 0.00 0.04", "O 113 (Zn5, was Zn4) 3.59 1.02 0.78", "O 144 (Ga2Zn2) 3.63 0.87 0.15", "Zn 35 (4 O) 3.68 -0.01 0.06", "Zn 32 (4 O) 3.74 0.02 -0.02", "O 85 (GaZn2) 3.74 0.61 0.30", "O 92 (GaZn3) 3.78 0.62 0.37", "O 135 (GaZn2) 3.89 -0.08 0.00", "Zn 60 (5 O) 3.97 0.23 0.03"]}, "initial-state_shifts_in_r²SCAN_of_the_cell's_82_O_other_than_a_hydroxyl's": {"mean_change_from_the_perfect_film_of_the_17_within_4_Å_eV": 0.28, "greatest_eV": {"here": 1.38, "at_the_same_sites_in_the_perfect_film": 1.23}, "number_over_+0.8_eV": {"here": 5, "at_the_same_sites_in_the_perfect_film": 1}}, "rough_addition_to_the_shifts_beside_the_defect_if_it_were_alone,_with_no_background_or_free_carriers,_as_a_point_charge_in_the_film's_calculated_static_permittivity_eV": 0.51, "mean_seconds_for_one_hole_on_16_vCPUs,_with_the_last_two_starting_from_r²SCAN's_orbitals": {"the start in PBEsol": 178, "r²SCAN": 233, "LAK": 228, "HSE06": 2224}, "run_times": ["r²SCAN ground state, with core levels and field gradients, in VASP, 2 runs (156 to 157 atoms): 380 to 470 s each on 16 vCPUs (AMD EPYC).", "single points with a core hole in r²SCAN, then LAK, then HSE06, in VASP, 2 runs (157 atoms): 2,823 to 2,906 s each on 16 vCPUs (AMD EPYC, Intel Xeon).", "LAK ground state, with core levels and field gradients, in VASP (157 atoms): 699 s on 16 vCPUs (AMD EPYC).", "HSE06 ground state, with core levels and field gradients, in VASP (157 atoms): 2,433 s on 16 vCPUs (Intel Xeon)."]}